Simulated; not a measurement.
{"formula": "Mg8Ni2In", "space_group": "C2/m", "property": "optical response and colour of a metal", "method": {"name": "r²SCAN", "program": "dft", "known_error": "In our tests on 21 metals, its reflectance near 633 nm missed the measured one by 4 percentage points in the median, but by 19 to 28 in copper, TiN and AuAl₂, and in an earlier test by 38 in VN."}, "notes": ["The spectrum is that of independent particles, without local fields or spin–orbit coupling. The free electrons' damping isn't calculated, but taken as 0.1 eV. The transitions between bands are smeared by 0.1 eV, and their lifetimes, which would smooth peaks and dips, are left out.", "A reflectance is a flat surface's at normal incidence, and the colour is that of its mirror reflection in daylight. They and ε are means over polarisations. The film is free-standing and has that mean ε, and the sunlight is AM1.5G. The sphere is far smaller than the wavelength, and a value for a range is a mean over photon energy.", "The lowest plasmon is taken as the first energy at which ε₁ rises through zero with an ε₂ under 2, or under 5 if that zero is sharp. The strongest peak of energy loss can lie far higher. Over 8 eV ε₁ often grazes zero, so the plasmon can be many eV wide, and another zero could have counted. Its energy hasn't been tested against measurement."], "values": {"unscreened_plasma_energy_of_free_electrons_eV": 5.04, "least_unscreened_plasma_energy_over_polarisations_eV": 4.53, "polarisation_of_plasmon_and_onset": "in the direction in which the crystal conducts best", "lowest_plasmon_eV": 11.04, "interband_onset_eV": null, "reflectance_percent": {"450 nm": 76, "550 nm": 74, "633 nm": 75, "650 nm": 75}, "permittivity_at_633_nm": {"ε1": -19, "ε2": 20}, "interband_ε2": {"0.5 eV": 110, "0.75 eV": 81, "1 eV": 54, "1.25 eV": 36, "1.5 eV": 31, "2 eV": 19, "3 eV": 7.6, "5 eV": 1.9}, "plasmonic_quality_−ε1/ε2_at_633_nm": 0.95, "colour_CIELAB": {"L*": 89, "a*": 0, "b*": -1, "C*": 1}, "sunlight_absorbed_by_an_opaque_piece_percent": 23, "daylight_through_a_10_nm_film_percent": 20, "width_of_hyperbolic_range_eV": 0.0, "absorption_of_a_small_sphere_in_water_um2_per_um3": {"400 to 700 nm": 12, "700 to 1350 nm": 2.8}, "mean_interband_ε2_from_800_to_2500_nm": 58}, "structure": {"cell": {"a": 7.942, "b": 11.804, "c": 4.855, "beta": 103.5}, "sites": [["Mg", "4g", 0, 0.2543, 0], ["Mg", "4i", 0.3892, 0, 0.2034], ["Mg", "8j", 0.1947, 0.134, 0.5765], ["Ni", "4h", 0, 0.3176, 0.5], ["In", "2a", 0, 0, 0]], "relaxed_in": "r²SCAN", "starting_structure": "a calculated one from the Alexandria database"}, "ground_state": {"method": "r²SCAN", "program": "dft", "energy_above_hull_meV_per_atom": 69, "magnetic_order": "none"}, "notes_on_the_results": {"notes": ["The free electrons' plasma energy is 5.04 eV (5.6 at 33° from c, 5.0 along b and 4.5 at 46° from a). The plasmon is given for light polarised in the direction in which the crystal conducts best. With the transitions between bands, the lowest plasmon lies at 11.04 eV, where that polarisation's ε₁ rises through zero and ε₂, with the free electrons' part, is 0.36.", "For light polarised in the direction in which the crystal conducts best, the ε₂ of the transitions between bands is already over 1 at 0.3 eV, the lowest energy that is looked at, so no onset is given. A clear window, in which it stays under 1 just above the plasmon, is looked for only where the plasmon lies under 5 eV.", "At 633 nm, depending on the polarisation, the reflectance runs from 73 to 76%, a contrast of 3 points.", "The absorption of a small sphere of it in water has no strong, clear peak between 0.5 and 5 eV, but rises to 262 μm² per μm³ by 5 eV. The sphere's plasmon needs ε₁ near −3.5 and a small ε₂."]}, "run_times": {"this_property": ["r²SCAN single point with independent-particle optics (11 atoms, 288 k-points, 141 bands, k·p interpolation between the k-points): 38 s on 16 vCPUs (AMD EPYC)."]}}